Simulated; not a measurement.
{"step": "PFO* → PF* + O*", "face": "Co(0001)", "about": "Part of a network of reactions for the thermal atomic layer deposition of Co on itself. The slab was cut from the crystal at rev-vdW-DF2's lattice (a = 2.478, c = 4.003 Å), and is 6.0 Å thick, with its lowest 50% of atoms held. It's a magnet in rev-vdW-DF2, with up to 1.7 μB on an atom, and the learned potentials that proposed its structures take no spin. In rev-vdW-DF2's tests of this slab with Cl, CO and an adatom, a finer k-mesh than the energies' moved an energy of adsorption by up to 0.02 eV (1.2%), a wider cell (where the site was the same) by 0.01 eV (0.7%), and more held layers by 0.02 eV (0.9%), where the percentages are of those energies' mean size. r²SCAN+rVV10 makes the clean slab a stronger magnet than rev-vdW-DF2 does (1.80 μB an atom against 1.67), and can stand apart on it: counted from CH₄ and H₂, it puts a C atom 0.67 eV higher, against at most 0.13 on the pure metals without spin.", "method": "Plane-wave PAW DFT in our DFT code. rev-vdW-DF2 made the structures and vibrations, from starts that learned potentials proposed, and r²SCAN+rVV10, optB88-vdW and RPBE are single points on those structures. optB88-vdW is close kin to rev-vdW-DF2, so their agreement shows little, and RPBE has no dispersion, so it binds large fragments too weakly. A star marks what is adsorbed. Each fragment is alone in its cell on a clean face, where a film that grows is crowded and rough. Energies are electronic, with no zero-point energy unless they say so. The slab is Co64, with its lowest 32 atoms held, in a cell of 0.85 nm² by 22.5 Å, with a dipole correction. Its k-mesh is 2×2 shifted for structures and 3×3 shifted for energies, which are extrapolated from a Gaussian smearing of 0.2 eV. Each energy had a search for lower electronic states. rev-vdW-DF2's also tested for a magnet, and the other methods have spin only where it found one. Wavenumbers are with the slab held still, so by the reduced mass the stretch of a bond to one of its atoms is too low, by up to about half where that atom is much the lighter. Reactants and products are each at their lowest found, and apart, from runs that aren't among those timed here. Atoms count as bonded within 1.22 times the sum of their covalent radii plus 0.1 Å, and hollows of different stacking aren't told apart.", "search": "The learned potential PET-MAD began 18 scans and 40 guesses with the bonds half made, and refined the lowest, which it also tried at 24 other places. Another learned potential climbed from 32 copies of the lowest tops. DFT tried 1 of the lowest paths, and a lower one may exist. Moves between sites and conformers are taken to be faster than the step. One calculator jumped between all these structures, which is the likely cause of any warning on its trajectory's energy.", "known_errors": ["Against 15 barriers of small molecules on Ru, Rh, Ir and NiAl, derived from measurements (three are those of functionals that match molecular beams, one of them RPBE), the mean absolute error was 0.41 eV (46% of the mean size) in rev-vdW-DF2, 0.50 (55%) in r²SCAN+rVV10, 0.35 (39%) in optB88-vdW and 0.16 (18%) in RPBE. On average rev-vdW-DF2 put the 7 from the gas 0.56 eV (77%) too low, the 5 splittings on the surface 0.29 eV (31%) too low and the 3 recombinations 0.28 eV (22%) too high. In rev-vdW-DF2, 29 differences between them of over 0.2 eV (0.87 on average) were 58% off, and 86% had the right sign. So rev-vdW-DF2 missed our pass mark (0.2 eV and 25%, with differences under 50% off and 85% right in sign). RPBE met it. Trends between faces are barely tested. No measured case had a halogen, a precursor or a large ligand, or was on Mo or a silicide.", "A random 162 steps were searched again on PET-MAD alone, about three times as hard and from another seed. In rev-vdW-DF2 its top was over 0.1 eV lower (about 14% of a typical barrier) in 24, and that much higher in 11. Only 10 of the lower ones were converged saddles that lead to the products, and those were at most 0.5 eV lower.", "As a test of the program alone, VASP made r²SCAN+rVV10 single points on the same structures for 1099 steps of smaller fragments without spin. Its barriers differed from our DFT code's by a mean 0.004 eV (0.6% of their mean size), and by at most 0.03."], "outcome": "The top is a saddle that was converged on DFT's forces, with a negative curvature along its mode. DFT relaxations from its two sides gave the structures before and after it. Those could stop at 0.05 eV/Å, so either may be a shelf and no true minimum.", "top_above_the_reactants_eV": {"rev-vdW-DF2": 0.71, "r²SCAN+rVV10": 0.8, "optB88-vdW": 0.76, "RPBE": 0.93, "range": "0.22 eV, 28% of their mean size (0.09 eV without RPBE)"}, "reaction_energy_eV": {"rev-vdW-DF2": -0.28, "r²SCAN+rVV10": -0.05, "optB88-vdW": -0.24, "RPBE": -0.05, "range": "0.23 eV, 148% of their mean size (0.23 eV without RPBE)", "signs": "agree"}, "rates": {"about": "By transition-state theory, at kT/h over the highest in free energy of the top and the two sides, with no tunnelling, diffusion or count of equivalent paths. Where two fragments meet, a constant is per site, and is to be multiplied by both coverages. The adsorbate's atoms vibrate harmonically on a rigid slab, with imaginary modes and those under 50 cm⁻¹ raised to that, which understates the entropy of what is loosely bound.", "°C": [200, 300, 400], "forward": {"rev-vdW-DF2_zero_point_change_to_the_top_eV": -0.04, "rev-vdW-DF2_prefactor_over_the_top_at_300_°C_per_s": "4.0e+12", "log10_rate_constant_per_s": {"rev-vdW-DF2": [5.4, 6.7, 7.6], "r²SCAN+rVV10": [4.5, 5.9, 6.9], "optB88-vdW": [4.9, 6.3, 7.2], "RPBE": [3.1, 4.8, 6.0], "range": [2.3, 1.9, 1.6], "range_without_RPBE": [0.9, 0.8, 0.7]}}, "backward": {"rev-vdW-DF2_zero_point_change_to_the_top_eV": -0.03, "rev-vdW-DF2_prefactor_over_the_top_at_300_°C_per_s": "7.2e+12", "log10_rate_constant_per_s": {"rev-vdW-DF2": [2.6, 4.4, 5.7], "r²SCAN+rVV10": [4.1, 5.7, 6.8], "optB88-vdW": [2.4, 4.3, 5.6], "RPBE": [2.7, 4.5, 5.8], "range": [1.7, 1.4, 1.2], "range_without_RPBE": [1.7, 1.4, 1.2]}}}, "in_rev-vdW-DF2": {"apart": {"PFO*": "O to 1 Co; P to 3 Co", "PF*": "P to 3 Co", "O*": "O to 3 Co"}, "along_the_path": {"before": {"eV_against_the_top_on_the_structures_mesh": -0.69, "parting_O1–P2_Å": 1.54, "bonded": "O to 1 Co; P to 3 Co"}, "top": {"eV_against_the_top_on_the_structures_mesh": 0.0, "parting_O1–P2_Å": 2.0, "bonded": "O to 3 Co; P to 3 Co"}, "after": {"eV_against_the_top_on_the_structures_mesh": -0.67, "parting_O1–P2_Å": 2.98, "bonded": "O to 3 Co; P to 3 Co"}}, "at_the_top": {"bonds_to_the_slab_Å": {"O1–Co(s)": [1.93, 1.96, 2.06], "P2–Co(s)": [2.09, 2.13, 2.25]}, "own_bonds_Å": {"O1–P2": 2.0, "P2–F3": 1.59}, "bader_charge_e": -0.8, "bader_charges_e": {"O1": -0.98, "P2": 0.97, "F3": -0.78}, "work_function_eV": {"clean": 5.21, "with_it": 5.39}, "d_band_centre_of_the_bonded_atoms_when_clean_eV": -1.39, "moment_of_the_cell_μB": {"clean": 106.89, "with_it": 105.29}, "largest_move_of_a_slab_atom_Å": 0.15, "wavenumbers_cm-1": "308i 82 122 212 278 287 311 458 816", "structure_Å": "O1 0.00 0.00 1.36; P2 1.06 1.69 1.53; F3 0.82 1.78 3.10; Co(s) -1.39 -0.87 0.12; Co(s) 1.15 -0.87 0.08; Co(s) -0.30 1.31 -0.06; Co(s) 2.44 1.24 0.03; Co(s) 1.08 3.42 0.10"}}, "run_times": ["a search for a fragment's poses with the learned potential PET-MAD (67 atoms): 655 s on 16 vCPUs (Intel Xeon).", "a search for a step's saddles with the learned potential PET-MAD (67 atoms): 917 s on 16 vCPUs (AMD EPYC).", "rev-vdW-DF2 search for a saddle and its ends in our DFT code, with the learned potential PET-MAD choosing the steps (67 atoms): 688 s on 16 vCPUs (AMD EPYC).", "rev-vdW-DF2 relaxation of a slab in our DFT code (64 atoms): 82 s on 16 vCPUs (Intel Xeon).", "rev-vdW-DF2 single point on a slab in our DFT code, with a search for lower electronic states, 3 runs (64 to 67 atoms): 138 to 326 s each on 16 vCPUs (Intel Xeon).", "r²SCAN+rVV10 single point on a slab in our DFT code, with a search for lower electronic states, 2 runs (64 to 67 atoms): 241 to 383 s each on 16 vCPUs (AMD EPYC).", "optB88-vdW single point on a slab in our DFT code, with a search for lower electronic states, 2 runs (64 to 67 atoms): 207 to 277 s each on 16 vCPUs (AMD EPYC, Intel Xeon).", "RPBE single point on a slab in our DFT code, with a search for lower electronic states, 2 runs (64 to 67 atoms): 124 to 140 s each on 16 vCPUs (AMD EPYC).", "searches for saddles and their ends with a learned potential, and not DFT (67 atoms): 10 s on one shared H100.", "rev-vdW-DF2 force constants of an adsorbate by finite differences in our DFT code (67 atoms): 603 s on 16 vCPUs (Intel Xeon)."]}